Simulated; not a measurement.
{"formula": "LiCrGe2O6", "space_group": "P2_1/c", "property": "relaxed structure and ground state", "method": {"name": "LAK", "program": "VASP 6.6.1", "in_general": "The crystal is relaxed with density functional theory in VASP, a plane-wave PAW code, using LAK, a meta-GGA functional, with spin. DFT starts from a learned potential's guess (PET-MAD or PET-OMat) where that lies near the starting structure, and from the starting structure too where the guess goes far. A few collinear magnetic orders are tried wherever a moment survives, and the relaxation keeps the starting symmetry unless such an order lowers it. All this is at 0 K, for perfectly ordered crystals, without zero-point energy, spin–orbit coupling, a Hubbard U or long-range dispersion forces. VASP gives the energies, forces and stresses, and our own optimiser moves the atoms and the cell, with the stress corrected for the finite cutoff."}, "caution": "Some of these results are doubtful; see the notes after them.", "values": {"volume_Å3_per_atom": 11.16, "density_g_per_cm3": 4.47, "formation_energy_eV_per_atom": -2.11, "band_gap_eV": 3.01, "least_direct_gap_eV": 3.11, "magnetic_order": "ferromagnetic", "net_spin_moment_μB_per_formula_unit": 3.0, "largest_atomic_spin_moment_μB": 2.41}, "structure": {"cell": {"a": 9.593, "b": 8.833, "c": 5.405, "beta": 103}, "sites": [["Li", "4e", 0.2445, 0.0064, 0.4655], ["Cr", "4e", 0.2489, 0.6587, 0.4622], ["Ge", "4e", 0.0546, 0.1588, 0.8224], ["Ge", "4e", 0.4515, 0.1564, 0.2296], ["O", "4e", 0.1126, 0.1885, 0.1551], ["O", "4e", 0.1329, 0.5059, 0.2439], ["O", "4e", 0.1364, 0.6681, 0.7427], ["O", "4e", 0.3584, 0.6678, 0.1851], ["O", "4e", 0.381, 0.2077, 0.495], ["O", "4e", 0.3844, 0.5248, 0.6731]], "relaxed_in": "LAK", "starting_structure": "a measured one from the Crystallography Open Database", "before_relaxation": {"space_group": "P2_1/c", "cell": {"a": 9.52, "b": 8.719, "c": 5.341, "beta": 103.15}, "sites": [["Li", "4e", 0.2429, 0.0141, 0.4639], ["Cr", "4e", 0.2487, 0.6599, 0.4614], ["Ge", "4e", 0.0542, 0.1584, 0.8246], ["Ge", "4e", 0.4532, 0.1556, 0.2266], ["O", "4e", 0.1129, 0.1891, 0.1577], ["O", "4e", 0.1308, 0.5072, 0.2447], ["O", "4e", 0.1359, 0.6679, 0.7409], ["O", "4e", 0.3573, 0.6675, 0.1841], ["O", "4e", 0.3824, 0.2094, 0.4903], ["O", "4e", 0.3858, 0.5259, 0.6688]]}}, "measured": ["Measured at 295 K: a = 9.520 Å, b = 8.719 Å, c = 5.341 Å and β = 103.15° (Redhammer et al., Acta Crystallographica C, 2008; COD 2016855). The relaxed volume is 3.4% larger. In the measured cell, the relaxed fractional coordinates put every atom within 0.07 Å of its measured place."], "notes_on_the_results": {"notes": ["Relaxed LiCrGe₂O₆: space group P2_1/c, 40 atoms in the primitive cell, 11.16 Å³ per atom, 4.47 g/cm³", "Neighbours: Li has 6 O at 2.04 to 2.46 Å [LiO₆ octahedron, uneven bonds, angles 74 to 113°]. Cr has 6 O at 1.93 to 2.08 Å [CrO₆ octahedron, angles 80 to 99°]. Ge1 and Ge2 have 4 O at 1.73 to 1.79 Å [GeO₄ tetrahedron, angles 101 to 118°]. O1 has 2 Ge at 1.78 Å (124° apart) and 1 Li at 2.46 Å. O2 has 1 Ge at 1.73 Å, 1 Cr at 1.96 Å and 1 Li at 2.04 Å. O3 and O4 have 1 Ge at 1.78 to 1.79 Å, 2 Cr at 2.02 to 2.08 Å and 1 Li at 2.08 to 2.09 Å. O5 has 2 Ge at 1.77 and 1.78 Å (127° apart) and 1 Li at 2.19 Å. O6 has 1 Ge at 1.73 Å, 1 Cr at 1.93 Å (Ge–O–Cr 148°) and 1 Li at 2.31 Å. The shortest Li–Ge distance is 2.91 Å, Li–Cr 3.05 Å, Ge–Ge 3.15 Å, Cr–Cr 3.15 Å and Cr–Ge 3.27 Å.", "Formation energy: −2.110 eV per atom, from bcc Li (space group Im-3m), antiferromagnetic bcc Cr (space group Im-3m), Ge (space group Fd-3m) and O₂ molecules.", "Magnetism: undecided, since the lowest states are too close to rank with confidence. One has opposed spins and no net moment, and the results here are for another, which is ferromagnetic, with a net moment of 3.00 μB per formula unit (μ₀M = 0.313 T). The moments within atomic spheres, whose radii are about 0.4 of each atom's shortest bond and so grow with it, are Cr 2.41 μB.", "No state is clearly lower than this one, of those found from 14 collinear starts. On the structure relaxed from parallel spins, rougher runs with fewer k-points give the states these energies in meV per Cr, by the share of Cr–Cr pairs that are opposed: none at 3.15 Å, none at 5.51 Å and all at 5.63 Å, −0.8; none at 3.15 Å, all at 5.51 Å and none at 5.63 Å, −0.2; none at 3.15 Å, all at 5.51 Å and all at 5.63 Å, 0.0; parallel, 0; all at 3.15 Å, none at 5.51 Å and all at 5.63 Å, +2.9. With the full k-points, and relaxed only where that promised a gain, the best other state lies 0.7 meV per Cr lower. That is within these runs' error, and here parallel spins are shown. The gap depends on the order: in LAK and on the same k-points, the other state, with opposed spins and no net moment, has a gap that is 0.13 eV wider. In the rougher runs, an opposed order at +2.9 meV per Cr has a gap in LAK that is 0.34 eV wider than parallel spins'. The list leaves out further states, from +3.3 up.", "Band gap (LAK): 3.01 eV, indirect, from a point near k = (0.5, 0.42, 0) to a point near k = (0.39, 0.01, −0.41). Both edges belong to the majority spin. The least direct gap within one spin is 3.11 eV, at a point near k = (0.35, 0.06, −0.4). Here k is in the reciprocal axes of the conventional cell."]}, "run_times": {"this_calculation": ["VASP, LAK single point, 18 runs (spin-polarised): from 6.7 min (40 atoms, 12 k-points, light settings) to 68 min (40 atoms, 48 k-points) on 16 vCPUs, summing to 8.7 h.", "VASP, LAK single point (40 atoms, 12 k-points, light settings): 1.7 h on 4 vCPUs (AMD EPYC).", "VASP, LAK single point (80 atoms, 24 k-points, spin-polarised): 2.0 h on 32 vCPUs (AMD EPYC).", "The learned potential PET-OMat, finite-difference Hessian to precondition DFT's relaxation (40 atoms): 14 s on 4 vCPUs (AMD EPYC).", "VASP, LAK relaxation (40 atoms, 16 k-points, spin-polarised, 7 steps): 1.7 h on 16 vCPUs (AMD EPYC).", "VASP, LAK single point with band energies (40 atoms, 48 k-points, bands at 123 k-points, spin-polarised): 2.1 h on 32 vCPUs (AMD EPYC).", "Together these used 304 vCPU-hours."]}}